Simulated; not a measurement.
{"formula": "CsMnBr3", "space_group": "P6_3/mmc", "property": "the elastic constants, and the bulk, shear and Young's moduli", "method": {"name": "small strains, starting from the crystal as relaxed in rev-vdW-DF2", "program": "VASP 6.6.1", "run_in": "rev-vdW-DF2", "as_run": ["VASP strained the relaxed crystal, in rev-vdW-DF2."], "in_general": "The cell is strained slightly along each independent direction, its atoms are relaxed, and the elastic constants are read from the stresses, in the ground state's own method and magnetic order. The moduli are Hill's means for a dense polycrystal at 0 K. They say how a perfect crystal gives at first, and nothing of when it yields or breaks. Our DFT code, VASP or ABINIT gives the forces and stresses, and our own scripts fit the constants to them. Outside our DFT code they also relax the atoms, and they correct VASP's stress for its cutoff."}, "notes": ["VASP strained the relaxed crystal, in rev-vdW-DF2."], "values": {"bulk_modulus_in_GPa": 17, "shear_modulus_in_GPa": 8, "Young's_modulus_in_GPa": 21}, "structure": {"cell": {"a": 7.57, "c": 6.366}, "sites": [["Cs", "2c", "1/3", "2/3", 0.25], ["Mn", "2a", 0, 0, 0], ["Br", "6h", 0.8362, 0.6724, 0.25]], "relaxed_in": "rev-vdW-DF2", "starting_structure": "a measured one from the Crystallography Open Database"}, "notes_on_the_results": {"notes": ["Elastic constants in GPa (atoms relaxed under strains of about 1%, x along a and y in the plane of a and b): C₁₁ = 31.8, C₁₂ = 11.0, C₁₃ = 7.3, C₃₃ = 41.8, C₄₄ = 4.5.", "A polycrystal, by Hill's mean: bulk modulus 17.4 GPa, shear modulus 8.2 GPa, Young's modulus 21.2 GPa, Poisson's ratio 0.30."]}, "run_times": {"this_calculation": ["The learned potential PET-OMat, finite-difference Hessian to precondition DFT's relaxation, 5 runs (10 atoms): 8 to 10 s each on 4 vCPUs (Intel Xeon), summing to 44 s.", "VASP, rev-vdW-DF2 relaxation in a fixed cell for the elastic constants, 5 runs (10 atoms, 80 k-points, spin-polarised): from 2.8 min to 10 min (both of those: 2 steps) on 16 vCPUs, summing to 30 min.", "Together these used 8.0 vCPU-hours."]}}